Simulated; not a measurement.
{"formula": "La4PtO7", "space_group": "C2/m", "property": "effective masses", "method": {"name": "r²SCAN without spin–orbit coupling or phonons, as the bare bands' conductivity masses, averaged over each edge's carriers at 300 K", "program": "The DFT code and BoltzTraP2 26.3.1"}, "notes": ["A carrier's mass is the harmonic mean over directions.", "The distance to the next band is the least at one k-point, among the states within 0.1 eV of the edge.", "Spin–orbit coupling on its heavy atoms can change the masses markedly.", "Values are capped at 50 mₑ. A heavier mass is only rough, and the interpolation's noise can make it far too light.", "Coordinates of k are in the reciprocal axes of the conventional cell."], "caution": "Some of these results are doubtful; see the notes after them.", "values": {"electron_mass_mₑ": 0.42, "electron_masses_by_direction_mₑ": {"along b": 0.15, "at 6° from a": 2.6, "at 6° from the normal to the ab plane": 30}, "electron_density_of_states_mass_mₑ": 1.7, "effective_density_of_conduction_states_at_300_K_per_cm3": 5.5e+19, "conduction_bottom_at": "zone-boundary point k = (1, 0, −0.5)", "distance_to_the_next_conduction_band_eV": 2.78, "hole_mass_mₑ": 1.8, "hole_masses_by_direction_mₑ": {"along b": 0.68, "along c": 4.9, "normal to the bc plane": "over 50"}, "hole_density_of_states_mass_mₑ": 5.6, "effective_density_of_valence_states_at_300_K_per_cm3": 3.3e+20, "valence_top_at": "zone-boundary point k = (0.5, 0.5, 0)", "distance_to_the_next_valence_band_eV": 0.16}, "structure": {"cell": {"a": 13.441, "b": 4.053, "c": 9.372, "beta": 132.99}, "sites": [["La", "4i", 0.2497, 0, 0.8395], ["La", "4i", 0.4159, 0, 0.6142], ["Pt", "2a", 0, 0, 0], ["O", "2b", 0, 0.5, 0], ["O", "4i", 0.0893, 0, 0.891], ["O", "4i", 0.2022, 0, 0.5525], ["O", "4i", 0.3693, 0, 0.3067]], "relaxed_in": "r²SCAN", "starting_structure": "a calculated one, made by putting other elements into a structure from the Materials Project or the Crystallography Open Database and relaxing it with the learned potential PET-OMat"}, "ground_state": {"method": "r²SCAN", "program": "dft", "energy_above_hull_meV_per_atom": 14, "magnetic_order": "none"}, "notes_on_the_results": {"notes": ["Holes, whose edge lies at the zone-boundary point k = (0.5, 0.5, 0): 0.68 mₑ along b, 4.87 along c and 3000 normal to the bc plane, with a harmonic mean of 1.80. Their density-of-states mass, with all bands and valleys, is 5.58 mₑ. At the edge's own wavevector, the next band lies 0.23 eV lower. Among the states within 0.1 eV of the edge, that vertical distance falls to about 0.16 eV.", "The gap of these bands, 0.73 eV, is well under HSE06's with spin–orbit coupling, 2.01, so a light band's mass is probably too light.", "The remaining notes are on the crystal's structure and ground state.", "The crystal lies 14 meV per atom above another structure of this formula, one built by analogy in space group P-1.", "In our tests on compounds of Rh, Ir, Pd, Pt or Au with oxygen or a halogen, so narrow a gap in r²SCAN was typically 45 to 65% narrower than HSE06's, which may itself be too wide."], "on_the_method": {"known_error": "These bands' gap is far from HSE06's, which our tests don't cover, and a light band's mass can then be off by a factor of two or more."}}, "run_times": {"this_property": ["r²SCAN single point with band energies, 5 runs (12 atoms, 144 k-points): from 11 s (bands at 86 k-points) to 20 s (bands at 293 k-points) on 16 vCPUs (AMD EPYC), summing to 81 s.", "BoltzTraP2, band interpolation and Boltzmann transport (12 atoms, 3 bands, 590 irreducible k-points): 14 s on 4 vCPUs (AMD EPYC).", "Together these used 23 vCPU-minutes."]}}